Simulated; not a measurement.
{"material": "MoSi₂N₄ on PtTe₂", "family": "stacked monolayers of unlike semiconductors", "design": {"first": "PtTe2", "second": "MoSi2N4"}, "what": "The band offsets of one monolayer on another. The barrier for an electron is the second sheet's conduction edge less the first's, and for a hole the first's valence edge less the second's. Where a sheet's two faces are of different elements, the one named last faces the other sheet. A polar sheet's free structure may be given either way up. No sheet's stability was tested. Structures are Cartesian, in Å.", "method": "Each free sheet is relaxed in r²SCAN+rVV10 within its structure type, after a rough relaxation in PBEsol. Its band edges against the vacuum are HSE06's, with r²SCAN's shift by spin–orbit coupling. A slightly strained common cell, relaxed in r²SCAN+rVV10, adds the dipole that joining makes. It stands for a twisted or incommensurate stack, on which the spacing and binding depend. The sheets' mixing of states and screening of each other are left out, as are excitons, and an alloy is one ordered cell. All is in VASP, without spin polarisation.", "check_against_measurements": {"summary": "No barrier for electrons was scored against a measurement in this family. Five between dichalcogenides of Mo, W or Pt were missed by 0.07 eV on average (Baranowski 2017, Li 2021, Catanzaro 2023, Zhao 2024, Zhang 2025). The one that was found for another sheet, from MoS₂ into BN, is converted from two measurements for holes that disagree (Xing 2020, Huberich 2026), and the calculation is 1.3 eV under their mean. The barrier for holes failed its check, mostly through doubtful measurements that it missed by up to 2.8 eV, as from WSe₂ into SnS₂ (Zribi 2019). It was 0.4 to 0.5 eV too small into BN from three dichalcogenides (Ulstrup 2019, Sushko 2020, Magorrian 2022), and 0.4 too large from MoSe₂ into PbI₂ (Xiao 2020). From WS₂ into GaS it is 0.97 eV, against 0.58 for stoichiometric GaS and 0.92 for a sulphur-poor film (Lu 2021). The least change below is a guess from those misses. No binding energy was checked.", "properties": {"barrier for electrons": {"bar": "unchecked", "least_change_taken_as_resolved": "0.6 eV"}}, "failed": {"barrier for holes": "an error in a change of 1.12 eV, against a bar of 0.35 and 1.07 for predicting no change, mostly through three doubtful measurements among nine"}}, "caution": "Some of these results are doubtful; see the notes after them.", "first": {"name": "PtTe2", "formula": "PtTe2", "structure_type": "octahedra, like CdI₂", "edges_against_the_facing_vacuum_eV": {"r2SCAN": {"valence": -4.886, "conduction": -4.085}, "HSE06": {"valence": -4.987, "conduction": -3.945}, "HSE06_with_spin_orbit_shift": {"valence": -4.587, "conduction": -3.94}}, "edges_in_this_cell's_zone": ["Γ", "0.79 Å⁻¹ from Γ"], "gap_eV": 0.646, "least_direct_gap_eV": 1.376, "vacuum_rise_from_far_to_facing_side_eV": 0.0, "before_relaxing": {"symbols": ["Te", "Pt", "Te"], "cell": [[3.9182, 0.0, 0.0], [-1.9591, 3.393261, 0.0], [0.0, 0.0, 17.092035]], "positions": [[0.0, 2.262174, 7.0], [0.0, 0.0, 8.546017], [1.9591, 1.131087, 10.092035]]}, "relaxed": {"symbols": ["Te", "Pt", "Te"], "cell": [[3.96068, 0.0, 0.0], [-1.98034, 3.43005, 0.0], [0.0, 0.0, 16.809308]], "positions": [[-0.0, 2.2867, 7.0], [-0.0, 0.0, 8.404654], [1.98034, 1.14335, 9.809308]]}}, "second": {"name": "MoSi2N4", "formula": "MoSi2N4", "structure_type": "seven planes, like MoSi₂N₄", "edges_against_the_facing_vacuum_eV": {"r2SCAN": {"valence": -5.444, "conduction": -3.516}, "HSE06": {"valence": -5.892, "conduction": -3.493}, "HSE06_with_spin_orbit_shift": {"valence": -5.893, "conduction": -3.497}}, "edges_in_this_cell's_zone": ["Γ", "K"], "gap_eV": 2.396, "least_direct_gap_eV": 2.538, "vacuum_rise_from_far_to_facing_side_eV": -0.0, "before_relaxing": {"symbols": ["N", "Si", "N", "Mo", "N", "Si", "N"], "cell": [[2.9484, 0.0, 0.0], [-1.4742, 2.553389, 0.0], [0.0, 0.0, 21.283563]], "positions": [[1.4742, 0.85113, 7.0], [0.0, 1.70226, 7.643982], [0.0, 1.70226, 9.463982], [0.0, 0.0, 10.641782], [0.0, 1.70226, 11.819581], [0.0, 1.70226, 13.639581], [1.4742, 0.85113, 14.283563]]}, "relaxed": {"symbols": ["N", "Si", "N", "Mo", "N", "Si", "N"], "cell": [[2.891217, 0.0, 0.0], [-1.445609, 2.503867, 0.0], [0.0, 0.0, 20.957404]], "positions": [[1.445609, 0.834622, 7.0], [0.0, 1.669245, 7.495911], [0.0, 1.669245, 9.231317], [0.0, -0.0, 10.478702], [0.0, 1.669245, 11.726088], [0.0, 1.669245, 13.461494], [1.445609, 0.834622, 13.957404]]}}, "alignment": "type I, with both carriers lowest in PtTe₂", "barriers_from_first_into_second_eV": {"electron": 0.246, "hole": 1.503}, "stack": {"principal_strains": [[-0.017, -0.017], [0.0179, 0.0179]], "spacing_A": 3.535, "rigid_binding_meV_per_A2": 16.63, "rise_of_second_sheet_by_the_dipole_eV": -0.197, "before_relaxing": {"symbols": ["Te", "Pt", "Te", "Te", "Pt", "Te", "Te", "Pt", "Te", "Te", "Pt", "Te", "N", "Si", "N", "Mo", "N", "Si", "N", "N", "Si", "N", "Mo", "N", "Si", "N", "N", "Si", "N", "Mo", "N", "Si", "N", "N", "Si", "N", "Mo", "N", "Si", "N", "N", "Si", "N", "Mo", "N", "Si", "N", "N", "Si", "N", "Mo", "N", "Si", "N", "N", "Si", "N", "Mo", "N", "Si", "N"], "cell": [[7.786587, 0.0, 0.0], [-3.893294, 6.743383, 0.0], [0.0, 0.0, 27.051712]], "positions": [[-0.0, 2.247794, 7.0], [0.0, 0.0, 8.404654], [1.946647, 1.123897, 9.809308], [-1.946647, 5.619486, 7.0], [-1.946647, 3.371692, 8.404654], [-0.0, 4.495589, 9.809308], [3.893293, 2.247794, 7.0], [3.893294, 0.0, 8.404654], [5.83994, 1.123897, 9.809308], [1.946646, 5.619486, 7.0], [1.946646, 3.371692, 8.404654], [3.893293, 4.495589, 9.809308], [4.203293, 2.417795, 20.051712], [4.759478, 0.812227, 19.555801], [4.759478, 0.812227, 17.820395], [5.871848, 2.096681, 16.57301], [4.759478, 0.812227, 15.325624], [4.759478, 0.812227, 13.590218], [4.203293, 2.417795, 13.094308], [1.978554, 4.344476, 20.051712], [2.534738, 2.738908, 19.555801], [2.534738, 2.738908, 17.820395], [3.647108, 4.023362, 16.57301], [2.534738, 2.738908, 15.325624], [2.534738, 2.738908, 13.590218], [1.978554, 4.344476, 13.094308], [1.422369, 1.454455, 20.051712], [-1.91474, 6.59227, 19.555801], [-1.91474, 6.59227, 17.820395], [3.090924, 1.13334, 16.57301], [-1.91474, 6.59227, 15.325624], [-1.91474, 6.59227, 13.590218], [1.422369, 1.454455, 13.094308], [-0.246186, 6.271157, 20.051712], [0.309999, 4.665589, 19.555801], [0.309999, 4.665589, 17.820395], [1.422369, 5.950043, 16.57301], [0.309999, 4.665589, 15.325624], [0.309999, 4.665589, 13.590218], [-0.246186, 6.271157, 13.094308], [-0.80237, 3.381136, 20.051712], [-0.246185, 1.775567, 19.555801], [-0.246185, 1.775567, 17.820395], [0.866185, 3.060021, 16.57301], [-0.246185, 1.775567, 15.325624], [-0.246185, 1.775567, 13.590218], [-0.80237, 3.381136, 13.094308], [6.428032, 0.491114, 20.051712], [3.090923, 5.628929, 19.555801], [3.090923, 5.628929, 17.820395], [0.31, 0.17, 16.57301], [3.090923, 5.628929, 15.325624], [3.090923, 5.628929, 13.590218], [6.428032, 0.491114, 13.094308], [4.759478, 5.307817, 20.051712], [5.315662, 3.702248, 19.555801], [5.315662, 3.702248, 17.820395], [-1.358555, 4.986702, 16.57301], [5.315662, 3.702248, 15.325624], [5.315662, 3.702248, 13.590218], [4.759478, 5.307817, 13.094308]]}, "relaxed": {"symbols": ["Te", "Pt", "Te", "Te", "Pt", "Te", "Te", "Pt", "Te", "Te", "Pt", "Te", "N", "Si", "N", "Mo", "N", "Si", "N", "N", "Si", "N", "Mo", "N", "Si", "N", "N", "Si", "N", "Mo", "N", "Si", "N", "N", "Si", "N", "Mo", "N", "Si", "N", "N", "Si", "N", "Mo", "N", "Si", "N", "N", "Si", "N", "Mo", "N", "Si", "N", "N", "Si", "N", "Mo", "N", "Si", "N"], "cell": [[7.786587, 0.0, 0.0], [-3.893294, 6.743383, 0.0], [0.0, 0.0, 27.321067]], "positions": [[-0.00151, 2.247211, 7.000586], [-0.000338, -0.00047, 8.444402], [1.952063, 1.119855, 9.87824], [-1.947571, 5.620274, 7.000216], [-1.94725, 3.372679, 8.443664], [0.001683, 4.49871, 9.882903], [3.893785, 2.24897, 7.000312], [3.89424, -8.7e-05, 8.439006], [5.836696, 1.127063, 9.880073], [1.94847, 5.618083, 7.0], [1.946463, 3.371231, 8.442395], [3.889301, 4.493344, 9.882065], [4.203067, 2.418089, 20.320882], [4.758796, 0.812583, 19.842974], [4.759194, 0.81148, 18.102353], [5.871399, 2.096322, 16.867603], [4.758914, 0.811965, 15.629774], [4.760031, 0.811693, 13.890008], [4.202865, 2.417593, 13.410984], [1.978558, 4.344563, 20.320993], [2.53443, 2.738548, 19.842663], [2.534809, 2.739208, 18.102536], [3.647522, 4.023261, 16.867839], [2.535664, 2.740183, 15.631108], [2.534805, 2.739969, 13.89232], [1.979703, 4.344204, 13.411268], [1.422227, 1.454347, 20.320891], [-1.915174, 6.591986, 19.843191], [-1.914945, 6.592333, 18.102819], [3.090978, 1.133486, 16.867175], [-1.914096, 6.592627, 15.632055], [-1.913979, 6.594092, 13.893405], [1.419925, 1.456568, 13.423929], [-0.246539, 6.271319, 20.32083], [0.310382, 4.665805, 19.843143], [0.309863, 4.665688, 18.102531], [1.422046, 5.949557, 16.866233], [0.309301, 4.665432, 15.628082], [0.309532, 4.665418, 13.887029], [-0.246056, 6.272999, 13.410392], [-0.802133, 3.381497, 20.320998], [-0.246288, 1.775932, 19.843485], [-0.24623, 1.775469, 18.103196], [0.866037, 3.060411, 16.867049], [-0.247165, 1.775555, 15.633845], [-0.247152, 1.77488, 13.89632], [-0.804187, 3.37814, 13.41442], [6.427493, 0.491869, 20.321036], [3.090025, 5.629594, 19.843513], [3.090878, 5.628954, 18.103027], [0.309978, 0.169782, 16.867759], [3.091423, 5.627209, 15.632055], [3.092907, 5.627353, 13.893261], [6.430851, 0.488019, 13.420812], [-3.027638, 5.30798, 20.321067], [5.315741, 3.702477, 19.843244], [5.316225, 3.702219, 18.102835], [-1.358387, 4.986616, 16.866617], [5.315354, 3.701925, 15.630436], [5.315856, 3.701977, 13.890942], [-3.023833, 5.309878, 13.416937]]}}, "notes_on_the_results": {"warnings": ["One barrier is too near zero for this method to settle the type of alignment."]}, "run_times": ["r²SCAN+rVV10 relaxation of a free sheet in VASP, on 8×8 k-points (3 atoms): 242 s on 16 vCPUs (AMD EPYC).", "r²SCAN and HSE06 bands of a free sheet in VASP, on 12×12 k-points (3 atoms): 158 s on 16 vCPUs (Intel Xeon).", "r²SCAN bands of a free sheet with spin–orbit coupling in VASP, on 24×24 k-points (3 atoms): 163 s on 16 vCPUs (Intel Xeon).", "r²SCAN+rVV10 relaxation of a free sheet in VASP, on 11×11 k-points (7 atoms): 274 s on 16 vCPUs (AMD EPYC).", "r²SCAN and HSE06 bands of a free sheet in VASP, on 18×18 k-points (7 atoms): 652 s on 16 vCPUs (AMD EPYC).", "r²SCAN bands of a free sheet with spin–orbit coupling in VASP, on 36×36 k-points (7 atoms): 865 s on 16 vCPUs (AMD EPYC).", "r²SCAN+rVV10 search for the stack's spacing in VASP, on 3×3 k-points (61 atoms): 1,244 s on 16 vCPUs (AMD EPYC).", "r²SCAN+rVV10 relaxation of the stack in VASP, on 3×3 k-points (61 atoms): 1,713 s on 16 vCPUs (AMD EPYC).", "r²SCAN+rVV10 energy and dipole of the stack in VASP, on 3×3 k-points (61 atoms): 576 s on 16 vCPUs (AMD EPYC).", "r²SCAN+rVV10 energy and dipole of the stack's lower sheet in VASP, on 3×3 k-points (12 atoms): 169 s on 16 vCPUs (Intel Xeon).", "r²SCAN+rVV10 energy and dipole of the stack's upper sheet in VASP, on 3×3 k-points (49 atoms): 607 s on 16 vCPUs (AMD EPYC)."]}